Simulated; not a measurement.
{"title": "Co-reactant's ligand exchange, on β-Si₃N₄(0001) with 6.0 NH₂ and 6.0 NH per nm²: first Si₂Cl₆ binds at N–H and loses Cl as HCl; and in this step NH₃ replaces the grafted group's Cl with NH₂, releasing HCl", "sort": "co-reactant's ligand exchange", "process": "Steps of this sort occur in a co-reactant's half-cycle of atomic layer deposition. These molecules and this surface are one of many combinations that were calculated for comparison, and need not be a working process.", "equation": "N–Si(SiCl₃)Cl₂* + NH₃ → N–Si(SiCl₃)Cl(NH₂)* + HCl", "notation": "A star marks what is bound to the surface. The atoms before a grafted atom count the surface's hydrogens that its ligands have taken, and it may be bonded to more. SiCl₃ is trichlorosilyl.", "surface": "β-Si₃N₄(0001) with 6.0 NH₂ and 6.0 NH per nm², carrying the product of N–H* + Si₂Cl₆ → N–Si(SiCl₃)Cl₂* + HCl. Its Si atom is bonded to one NH of the face's own", "molecules": ["Si₂Cl₆, hexachlorodisilane (HCDS)", "NH₃, ammonia", "HCl, hydrogen chloride"], "series": [{"series": "on several surfaces: first Si₂Cl₆ binds at X–H and loses Cl as HCl; and in this step NH₃ replaces the grafted group's Cl with NH₂, releasing HCl", "what_changes": "the surface", "here": "β-Si₃N₄(0001) with 6.0 NH₂ and 6.0 NH per nm²"}, {"series": "on β-Si₃N₄(0001) with 6.0 NH₂ and 6.0 NH per nm²: first a precursor of Si binds at N–H and loses Cl as HCl; and in this step NH₃ replaces the grafted group's Cl with NH₂, releasing HCl", "what_changes": "the rest of the precursor", "here": "Si₂Cl₆"}, {"series": "on β-Si₃N₄(0001) with 6.0 NH₂ and 6.0 NH per nm²: first Si₂Cl₆ binds at N–H and loses Cl as HCl; and in this step HY replaces the grafted group's Cl with Y, releasing HCl", "what_changes": "the molecule HY", "here": "NH₃"}, {"series": "on β-Si₃N₄(0001) with 6.0 NH₂ and 6.0 NH per nm²: first Si₂Cl₆ binds at N–H and loses Cl as HCl; and in this step NH₃ replaces the grafted group's Cl with NH₂, releasing HCl, with or without a helper, whose own adsorption counts in energies from the gas", "what_changes": "the helping molecule", "here": "none"}, {"series": "on β-Si₃N₄(0001) with 6.0 NH₂ and 6.0 NH per nm²: NH₃ replaces one Cl of grafted Si₂Cl₆ after another", "what_changes": "the number of ligands already replaced", "here": 0}], "method": {"slab": "The slab was cut from the bulk crystal, with five atomic planes. Its lowest layers are held at the bulk's places, and their cut bonds are capped with H. Its top was annealed with the learned potential PET-MAD-S 1.6, and r²SCAN+rVV10 then chose among several forms. The cell has r²SCAN+rVV10's own lattice constants. The crystal's own narrow channels run straight through the slab, to its held back. For this record DFT relaxed all but the 60 held atoms of the slab's 165 (Si₄₇N₆₉H₄₄Cl₅), in a periodic cell of 13.16 by 13.16 Å at 120° (1.50 nm²) that is 25 Å high.", "dft": "Plane-wave PAW DFT in our DFT code, with a cutoff of 510 eV (around which the plane waves fade out), the Γ point alone, Gaussian smearing of 0.01 eV and a dipole correction. Each gas is one molecule in a box, at the same cutoff. Structures were converged on r²SCAN+rVV10's own forces, to 0.03 eV/Å unless a doubt says otherwise, by our optimiser, in which a learned potential only chooses the next point. Each energy is then a single point with a search for lower electronic states, magnetic ones included. The values in HSE06-D3(BJ), rev-vdW-DF2, RPBE and ωB97M-V are such single points on r²SCAN+rVV10's structures, and not those methods' own minima or saddles. RPBE has no dispersion term, so can put a state that dispersion binds, as it does a large adsorbed molecule, far too high.", "search": "Paths were searched with the potential PET-MAD (PET-MAD-S 1.6, learned from r²SCAN without spin), with D3(BJ) added. From 8 choices of reacting atoms it relaxed 282 poses with the bonds half made, tried to climb from 51 of them to saddles, and drove the bonds from 20 other starts, and found 38 paths, repeats included. The choices were of these sorts: at the grafted Si, with the molecule's hydrogen going straight to the Cl; at the grafted Si, with the proton brought to an NH bonded to two Si; at the grafted Si, with the proton brought to an NH₂ bonded to one Si. A second learned potential made 154 further searches for saddles and relaxed 200 poses of the adsorbed gas. 9 of the lowest paths were then tried in DFT. Each saddle has a negative curvature in DFT, and was followed down on both sides. A lower path, or another reaction altogether, may exist. Any barrier between the gas and the path's start wasn't searched for in DFT.", "clusters": "A value “on a cluster” is the slab's in ωB97M-V, plus the named method's less ωB97M-V's on H8Cl2N2Si2, which is cut from each structure around the reacting atoms, with H on its 4 cut bonds. A gas is its own cluster. Those runs are our DFT code's, all-electron and scalar-relativistic, with the functionals in x2c-TZVPPall with added diffuse functions, and with no counterpoise correction. CCSD(T) is on restricted Hartree–Fock orbitals, with a frozen core and frozen natural orbitals, in x2c-TZVPPall, and MP2 adds the step to x2c-QZVPPall with diffuse functions, without extrapolating. Whatever the cluster leaves out, such as most of a molecule's binding by dispersion, stays the hybrid's. As a test of the cut, the change from r²SCAN+rVV10 to ωB97M-V in the reaction energy differs by 0.01 eV between cluster and slab, or 1% of that value.", "zero_point_terms": "They are harmonic, from the vibrations of 10 atoms at and around the reacting bonds, with all the others held. Each is for r²SCAN+rVV10's own states, and needn't suit a method whose value is between others.", "warnings": "The optimiser's points go through the program's interface for dynamics, which can warn of a trajectory's energy whenever the search jumps to an unrelated structure. A real change of electronic state at a given structure shows against its single point, and is then listed as a doubt."}, "known_errors": ["This sort of step missed our check against measurements. Against 4 measured apparent activation energies, of silanes with silica's OH and of water with Al–CH₃, with zero-point terms added, r²SCAN+rVV10 was off by 0.27 eV on average (31% of their mean size), and too low in 2. On the same structures the error was 0.26 eV (30%) in HSE06-D3(BJ), 0.28 eV (33%) in rev-vdW-DF2, 0.48 eV (56%) in RPBE. Of 5 differences over 0.3 eV between those cases, r²SCAN+rVV10 had the right sign in 3, and was off by 0.45 eV (55%) on average. One reference was measured in supercritical CO₂, and one is our slope through two measured rates. No barrier of a metal precursor, or on a nitride, was checked. As a rough test of energies, one molecule's ligand exchanges in r²SCAN+rVV10 released this share of a whole cycle's measured heat, which includes the film's condensation: 72% for Al₂O₃.", "In 97 random steps of this kind, searched with one potential, a second search with twice the tries found a path more than 0.1 eV lower, or one with no barrier, in 16, where barriers averaged 0.9 eV. Three slower ones hadn't ended, and neither search can find a mechanism that wasn't among its routes.", "On our structures, mostly of non-metals, VASP's single points repeated 133 of r²SCAN+rVV10's barriers to 0.008 eV on average (1% of their mean size), and 159 reaction energies to 0.012 eV (1%). A finer k-mesh moved such values by under 0.01 eV on average (under 1%), and by 0.17 eV at most.", "Energies are electronic ones, extrapolated to no smearing, with no zero-point, thermal or entropy terms and no spin–orbit coupling. They hold for this slab and coverage, and the slab's size wasn't varied for this case."], "doubts": ["Some of these results are doubtful; see the notes after them."], "reacting_bonds": {"site_and_mechanism": "at the grafted Si, with the molecule's hydrogen going straight to the Cl", "bonds_to_form": ["Si159–N166"], "bonds_to_break": ["N166–H167", "Si159–Cl165"], "pairs_that_the_search_drew_together": ["H167–Cl165"]}, "outcome": "Three saddles were found on the path. The path's largest rise is from the adsorbed complex to the products apart.", "values": [{"quantity": "barrier", "definition": "The energy of saddle 1 less that of the adsorbed complex. It's the path's largest rise from a minimum to a later saddle. The path itself starts 0.39 eV above the latter, and no barrier between those two was calculated. In CCSD(T) on a cluster, RPBE and ωB97M-V, another of the path's saddles or minima gives a larger value, which is the one given.", "eV": null, "withheld_because": ["The adsorbed complex is probably already the adduct into which the top saddle leads, so this rise would be that adduct's release."]}, {"quantity": "saddle's energy from the gas", "definition": "The energy of saddle 1 less that of the reactants apart. It's negative where the saddle lies below the gas's level. In CCSD(T) on a cluster, RPBE and ωB97M-V, another of the path's saddles or minima gives a larger value, which is the one given.", "eV": {"r²SCAN+rVV10": 0.09, "CCSD(T) on a cluster": 0.22, "HSE06-D3(BJ)": 0.11, "rev-vdW-DF2": 0.15, "RPBE": 0.62, "ωB97M-V": 0.2}, "agreement": "The slab's 4 methods with dispersion agree on the sign, and span 0.11 eV. RPBE, without dispersion, has the same sign as r²SCAN+rVV10.", "zero_point_term_to_add_eV": {"r²SCAN+rVV10": 0.07}}, {"quantity": "reverse barrier, out of an earlier well", "definition": "The energy of saddle 1 less that of intermediate 1. It's the largest such rise on the way back from the path's end. In RPBE, another of the path's saddles or minima gives a larger value, which is the one given. Intermediate 1 comes before the step's own change is complete, and from the path's end back to it the largest rise is only 0.02 eV in r²SCAN+rVV10.", "eV": {"r²SCAN+rVV10": 0.41, "CCSD(T) on a cluster": 0.32, "HSE06-D3(BJ)": 0.41, "rev-vdW-DF2": 0.41, "RPBE": 0.22, "ωB97M-V": 0.35}, "agreement": "The slab's 4 methods with dispersion span 0.06 eV, or 15% of r²SCAN+rVV10's value.", "zero_point_term_to_add_eV": {"r²SCAN+rVV10": -0.09}}, {"quantity": "largest rise", "definition": "Each method's own largest rise from one state to a later one, between the reactants and the products, among the states that it calculated. In r²SCAN+rVV10 it's from the adsorbed complex to the products apart.", "eV": null, "withheld_because": ["The adsorbed complex is probably already the adduct into which the top saddle leads, so this rise would be that adduct's release."]}, {"quantity": "adsorption energy", "definition": "The energy of the adsorbed complex less that of the reactants apart. It's negative where the gas binds. In that state Si159–N166 formed already, though none of the step's bonds has parted. Only places near the reacting sites were searched.", "eV": {"r²SCAN+rVV10": -0.59, "CCSD(T) on a cluster": -0.47, "HSE06-D3(BJ)": -0.54, "rev-vdW-DF2": -0.5, "RPBE": 0.12, "ωB97M-V": -0.54}, "agreement": "The slab's 4 methods with dispersion agree on the sign, and span 0.09 eV, or 15% of r²SCAN+rVV10's value. RPBE, without dispersion, has the opposite sign to r²SCAN+rVV10.", "zero_point_term_to_add_eV": {"r²SCAN+rVV10": 0.15}}, {"quantity": "reaction energy", "definition": "The energy of the products apart less that of the reactants apart. It's negative where the step releases energy. The surface after was relaxed from this path's end, and may not be in its lowest form.", "eV": {"r²SCAN+rVV10": 0.4, "CCSD(T) on a cluster": 0.34, "HSE06-D3(BJ)": 0.43, "rev-vdW-DF2": 0.39, "RPBE": 0.44, "ωB97M-V": 0.36}, "agreement": "The slab's 4 methods with dispersion agree on the sign, and span 0.07 eV, or 18% of r²SCAN+rVV10's value. RPBE, without dispersion, has the same sign as r²SCAN+rVV10.", "zero_point_term_to_add_eV": {"r²SCAN+rVV10": -0.06}}, {"quantity": "reaction energy to the lowest product found", "definition": "The same equation's energy, to the lowest product of a separate search over sites and conformers, which a learned potential proposed and DFT relaxed. No path to that product was calculated. This case's series take this value. Its route or site, before it relaxed: at the grafted Si, with the molecule's hydrogen going straight to the Cl. In it Si159 is bonded to N134, N166, Cl165 and Si161; N166 is bonded to H169, H168 and Si159.", "eV": {"r²SCAN+rVV10": 0.25, "HSE06-D3(BJ)": 0.28, "rev-vdW-DF2": 0.23, "RPBE": 0.25, "ωB97M-V": 0.22}, "agreement": "The slab's 4 methods with dispersion agree on the sign, and span 0.06 eV, or 24% of r²SCAN+rVV10's value. RPBE, without dispersion, has the same sign as r²SCAN+rVV10."}, {"quantity": "reaction energy before anything leaves", "definition": "The energy of the path's end less that of the reactants apart.", "eV": {"r²SCAN+rVV10": 0.0, "CCSD(T) on a cluster": 0.09, "HSE06-D3(BJ)": 0.03, "rev-vdW-DF2": 0.02, "RPBE": 0.41, "ωB97M-V": 0.1}, "agreement": "The slab's 4 methods with dispersion span 0.10 eV.", "zero_point_term_to_add_eV": {"r²SCAN+rVV10": -0.01}}, {"quantity": "desorption energy of what leaves", "definition": "The energy of the products apart less that of the path's end. It includes the surface's relaxation afterwards, and no barrier to it was searched for.", "eV": {"r²SCAN+rVV10": 0.4, "CCSD(T) on a cluster": 0.25, "HSE06-D3(BJ)": 0.39, "rev-vdW-DF2": 0.37, "RPBE": 0.03, "ωB97M-V": 0.27}, "agreement": "The slab's 4 methods with dispersion agree on the sign, and span 0.13 eV, or 32% of r²SCAN+rVV10's value.", "zero_point_term_to_add_eV": {"r²SCAN+rVV10": -0.06}}], "rate_constants": {"about": "log₁₀ of rates in s⁻¹ over one saddle at one site, by harmonic transition-state theory. Each takes its method's energies, and r²SCAN+rVV10's quantum vibrations of the atoms that the zero-point terms cover, with those under 50 cm⁻¹ raised to that. The spread is that of the methods with dispersion. It isn't the whole error, since tunnelling, other paths, anharmonic motion and the other atoms' entropy are left out. None is given where a barrier is too low for the theory, or from a molecule that the method binds by under 3kT. They haven't been checked against measurements, and aren't rates of growth or etching.", "tables": [{"of": "From the gas over saddle 1. It's for a free site and an ideal gas at 1 Torr, and holds while adsorbed molecules mostly desorb again. None is given where they would mostly fill the site. In CCSD(T) on a cluster, RPBE and ωB97M-V another saddle or minimum gives a larger rise, so there the step is probably slower. The products lie above this saddle, so the whole step can be far slower.", "rates": [{"celsius": 100, "log10_per_second": {"r²SCAN+rVV10": 0.3, "CCSD(T) on a cluster": 0.2, "HSE06-D3(BJ)": 0.0, "rev-vdW-DF2": -0.4, "RPBE": -5.7, "ωB97M-V": 0.5}, "spread_in_decades": 0.9}, {"celsius": 200, "log10_per_second": {"r²SCAN+rVV10": 0.8, "CCSD(T) on a cluster": 0.7, "HSE06-D3(BJ)": 0.6, "rev-vdW-DF2": 0.2, "RPBE": -3.9, "ωB97M-V": 0.9}, "spread_in_decades": 0.7}, {"celsius": 300, "log10_per_second": {"r²SCAN+rVV10": 1.2, "CCSD(T) on a cluster": 1.1, "HSE06-D3(BJ)": 1.0, "rev-vdW-DF2": 0.7, "RPBE": -2.7, "ωB97M-V": 1.3}, "spread_in_decades": 0.6}, {"celsius": 400, "log10_per_second": {"r²SCAN+rVV10": 1.4, "CCSD(T) on a cluster": 1.4, "HSE06-D3(BJ)": 1.3, "rev-vdW-DF2": 1.0, "RPBE": -1.9, "ωB97M-V": 1.5}, "spread_in_decades": 0.5}]}, {"of": "Backwards from intermediate 1 over saddle 1. In RPBE another saddle or minimum gives a larger rise, so there the step is probably slower.", "rates": [{"celsius": 100, "log10_per_second": {"r²SCAN+rVV10": 9.1, "CCSD(T) on a cluster": 10.4, "HSE06-D3(BJ)": 9.1, "rev-vdW-DF2": 9.1, "RPBE": null, "ωB97M-V": 9.9}, "spread_in_decades": 1.3}, {"celsius": 200, "log10_per_second": {"r²SCAN+rVV10": 10.2, "CCSD(T) on a cluster": 11.2, "HSE06-D3(BJ)": 10.2, "rev-vdW-DF2": 10.2, "RPBE": null, "ωB97M-V": 10.9}, "spread_in_decades": 1.0}, {"celsius": 300, "log10_per_second": {"r²SCAN+rVV10": 10.9, "CCSD(T) on a cluster": 11.8, "HSE06-D3(BJ)": 10.9, "rev-vdW-DF2": 11.0, "RPBE": null, "ωB97M-V": 11.5}, "spread_in_decades": 0.9}, {"celsius": 400, "log10_per_second": {"r²SCAN+rVV10": 11.4, "CCSD(T) on a cluster": 12.2, "HSE06-D3(BJ)": 11.4, "rev-vdW-DF2": 11.5, "RPBE": null, "ωB97M-V": 11.9}, "spread_in_decades": 0.8}]}]}, "notes": ["Where two minima follow each other on the path, the saddle between them wasn't located. They can differ in conformation or in bonding."], "states": {"about": "All of these are r²SCAN+rVV10's, unless a key names another method. An atom's number is its place in the cell, and a bonded neighbour is any atom within about 1.3 times the sum of the covalent radii, which at a saddle can be a mere contact. Energies count from the surface before the step, with any arriving gas far away. An imaginary wavenumber is from DFT's curvature along a direction that the optimiser's model gave, so its size is a lower limit. Stiff vibrations are the harmonic ones above 1300 cm⁻¹, of the atoms around the reacting bonds alone. Bader's charges are left out where their basins were doubtful, and on a slab with covalent bonds between like atoms, where their signs can mislead. Löwdin's are on another scale, and are too positive by the electrons that their orbitals miss, as their mean shows. A slab's gap and edges are those of the whole thin slab at its k-points, surface states and underside included, so they aren't the material's own. Where a molecule has no bound empty level, its LUMO is a state of its box. The dipole is the whole cell's, and is positive where its positive end is on top.", "in_order": [{"state": "the surface before the step", "is": "a minimum", "lengths_Å": {"Si159–Cl165": 2.06}, "stiff_vibrations_per_cm": [3025], "bonded_neighbours_Å": {"Si159": "N134 1.67, Cl165 2.06, Cl164 2.07, Si161 2.34", "Cl165": "Si159 2.06"}, "loewdin_charges_e": {"Si159": 1.01, "Cl165": -0.23, "mean of all atoms": 0.05}, "gap_eV": {"r²SCAN+rVV10": 3.37, "HSE06-D3(BJ)": 4.21}, "band_edges_from_the_vacuum_eV": {"r²SCAN+rVV10": {"highest_filled": -4.98, "lowest_empty": -1.61}, "HSE06-D3(BJ)": {"highest_filled": -5.58, "lowest_empty": -1.36}}, "dipole_e_Å": 0.16}, {"state": "the arriving gas", "is": "a molecule of NH₃", "lengths_Å": {"N166–H167": 1.01}, "stiff_vibrations_per_cm": [1669, 1671, 3472, 3592, 3593], "bonded_neighbours_Å": {"N166": "H168 1.01, H167 1.01, H169 1.01", "H167": "N166 1.01"}, "bader_charges_e": {"N166": -1.05, "H167": 0.35}, "loewdin_charges_e": {"N166": -0.82, "H167": 0.33, "mean of all atoms": 0.04}, "homo_lumo_gap_eV": {"r²SCAN+rVV10": 6.23, "HSE06-D3(BJ)": 6.76}}, {"state": "the adsorbed complex", "is": "a minimum off the path, the lowest that was found with the gas whole, which may lie at another site", "energy_eV": -0.59, "lengths_Å": {"N166–H167": 1.06, "N166–Si159": 1.88, "H167–N142": 1.81}, "stiff_vibrations_per_cm": [1465, 1626, 1645, 2783, 3291, 3303, 3502], "bonded_neighbours_Å": {"N142": "H148 1.01, H146 1.02, Si89 1.75", "Si159": "N134 1.70, N166 1.88, Cl164 2.22, Cl165 2.32, Si161 2.36", "N166": "H169 1.02, H168 1.03, H167 1.06, Si159 1.88", "H167": "N166 1.06"}, "bader_charges_e": {"N142": -1.53, "Si159": 2.61, "N166": -1.39, "H167": 0.5, "sum over the atoms from the gas": -0.01}, "loewdin_charges_e": {"N142": -0.85, "Si159": 1.07, "N166": -0.64, "H167": 0.33, "mean of all atoms": 0.05}, "gap_eV": {"r²SCAN+rVV10": 3.5, "HSE06-D3(BJ)": 4.34}, "dipole_e_Å": -0.19}, {"state": "the path's start", "is": "a minimum", "energy_eV": -0.19, "lengths_Å": {"Si159–N166": 4.81, "N166–H167": 1.01, "Si159–Cl165": 2.08, "H167–Cl165": 2.87}}, {"state": "saddle 1", "is": "a saddle", "energy_eV": 0.09, "lengths_Å": {"Si159–N166": 3.4, "N166–H167": 1.02, "Si159–Cl165": 2.07, "H167–Cl165": 3.18}, "angles_deg": {"H167–N166–Si159": 110, "Cl165–Si159–N166": 62}, "imaginary_wavenumber_per_cm": 103, "stiff_vibrations_per_cm": [1632, 1687, 3246, 3426, 3565, 3631], "bonded_neighbours_Å": {"Si159": "N134 1.68, Cl164 2.06, Cl165 2.07, Si161 2.37", "Cl165": "Si159 2.07", "N166": "H169 1.01, H168 1.01, H167 1.02", "H167": "N166 1.02"}, "bader_charges_e": {"Si159": 2.54, "Cl165": -0.78, "N166": -1.11, "H167": 0.38}, "loewdin_charges_e": {"Si159": 1.03, "Cl165": -0.24, "N166": -0.81, "H167": 0.29, "mean of all atoms": 0.05}, "gap_eV": {"r²SCAN+rVV10": 3.51, "HSE06-D3(BJ)": 4.38}, "dipole_e_Å": 0.02}, {"state": "intermediate 1", "is": "a minimum", "energy_eV": -0.32, "lengths_Å": {"Si159–N166": 1.97, "N166–H167": 1.03, "Si159–Cl165": 2.22, "H167–Cl165": 2.62}, "stiff_vibrations_per_cm": [1329, 1417, 1653, 1666, 3128, 3175, 3241, 3499], "bonded_neighbours_Å": {"Si159": "N134 1.71, N166 1.97, Cl164 2.18, Cl165 2.22, Si161 2.38", "Cl165": "Si159 2.22", "N166": "H168 1.02, H167 1.03, H169 1.03, Si159 1.97", "H167": "N166 1.03"}, "bader_charges_e": {"Si159": 2.69, "Cl165": -0.77, "N166": -1.31, "H167": 0.44}, "loewdin_charges_e": {"Si159": 1.07, "Cl165": -0.36, "N166": -0.64, "H167": 0.32, "mean of all atoms": 0.05}, "gap_eV": {"r²SCAN+rVV10": 3.7, "HSE06-D3(BJ)": 4.51}, "dipole_e_Å": -0.26}, {"state": "saddle 2", "is": "a saddle", "energy_eV": -0.01, "lengths_Å": {"Si159–N166": 1.88, "N166–H167": 1.04, "Si159–Cl165": 2.9, "H167–Cl165": 2.05}, "angles_deg": {"H167–N166–Si159": 104, "Cl165–Si159–N166": 69}, "imaginary_wavenumber_per_cm": 73, "stiff_vibrations_per_cm": [1332, 1370, 1589, 1626, 2845, 3043, 3232, 3506], "bonded_neighbours_Å": {"Si159": "N134 1.66, N166 1.88, Cl164 2.12, Si161 2.33", "Cl165": "none", "N166": "H168 1.02, H169 1.03, H167 1.04, Si159 1.88", "H167": "N166 1.04"}, "bader_charges_e": {"Si159": 2.33, "Cl165": -0.74, "N166": -1.39, "H167": 0.49}, "loewdin_charges_e": {"Si159": 1.08, "Cl165": -0.59, "N166": -0.65, "H167": 0.35, "mean of all atoms": 0.05}, "gap_eV": {"r²SCAN+rVV10": 3.33, "HSE06-D3(BJ)": 4.19}, "dipole_e_Å": 0.0}, {"state": "intermediate 2", "is": "a minimum", "energy_eV": -0.02, "lengths_Å": {"Si159–N166": 1.85, "N166–H167": 1.08, "Si159–Cl165": 3.24, "H167–Cl165": 1.89}}, {"state": "intermediate 3", "is": "a minimum", "energy_eV": 0.01, "lengths_Å": {"Si159–N166": 1.81, "N166–H167": 1.19, "Si159–Cl165": 3.94, "H167–Cl165": 1.66}}, {"state": "saddle 3", "is": "a saddle", "energy_eV": 0.02, "lengths_Å": {"Si159–N166": 1.79, "N166–H167": 1.3, "Si159–Cl165": 4.08, "H167–Cl165": 1.55}, "angles_deg": {"H167–N166–Si159": 118, "Cl165–Si159–N166": 36}, "imaginary_wavenumber_per_cm": 145, "stiff_vibrations_per_cm": [1317, 1335, 1355, 1588, 2883, 3317, 3505], "bonded_neighbours_Å": {"Si159": "N134 1.67, N166 1.79, Cl164 2.08, Si161 2.34", "Cl165": "H167 1.55", "N166": "H168 1.02, H169 1.03, H167 1.30, Si159 1.79", "H167": "N166 1.30, Cl165 1.55"}, "loewdin_charges_e": {"Si159": 1.11, "Cl165": -0.51, "N166": -0.74, "H167": 0.26, "mean of all atoms": 0.05}, "gap_eV": {"r²SCAN+rVV10": 3.36, "HSE06-D3(BJ)": 4.24}, "dipole_e_Å": -0.1}, {"state": "the path's end", "is": "a minimum", "energy_eV": 0.0, "lengths_Å": {"Si159–N166": 1.75, "N166–H167": 1.67, "Si159–Cl165": 4.34, "H167–Cl165": 1.36}, "stiff_vibrations_per_cm": [1327, 1587, 1910, 2955, 3378, 3526], "bonded_neighbours_Å": {"Si159": "N134 1.67, N166 1.75, Cl164 2.08, Si161 2.34", "Cl165": "H167 1.36", "N166": "H168 1.02, H169 1.02, Si159 1.75", "H167": "Cl165 1.36"}, "loewdin_charges_e": {"Si159": 1.13, "Cl165": -0.32, "N166": -0.83, "H167": 0.24, "mean of all atoms": 0.05}, "gap_eV": {"r²SCAN+rVV10": 3.49, "HSE06-D3(BJ)": 4.36}, "dipole_e_Å": 0.0}, {"state": "the surface after the step", "is": "a minimum", "lengths_Å": {"Si159–N166": 1.7}, "stiff_vibrations_per_cm": [1590, 3184, 3457, 3601], "bonded_neighbours_Å": {"Si159": "N134 1.68, N166 1.70, Cl164 2.09, Si161 2.34", "N166": "H168 1.01, H169 1.02, Si159 1.70"}, "bader_charges_e": {"Si159": 2.87, "N166": -1.59}, "loewdin_charges_e": {"Si159": 1.14, "N166": -0.88, "mean of all atoms": 0.05}, "gap_eV": {"r²SCAN+rVV10": 3.62, "HSE06-D3(BJ)": 4.46}, "band_edges_from_the_vacuum_eV": {"r²SCAN+rVV10": {"highest_filled": -4.94, "lowest_empty": -1.33}, "HSE06-D3(BJ)": {"highest_filled": -5.54, "lowest_empty": -1.08}}, "dipole_e_Å": 0.18}, {"state": "the leaving gas", "is": "a molecule of HCl", "lengths_Å": {"H167–Cl165": 1.28}, "stiff_vibrations_per_cm": [2972], "bonded_neighbours_Å": {"Cl165": "H167 1.28", "H167": "Cl165 1.28"}, "bader_charges_e": {"Cl165": -0.29, "H167": 0.29}, "loewdin_charges_e": {"Cl165": -0.19, "H167": 0.28, "mean of all atoms": 0.05}, "homo_lumo_gap_eV": {"r²SCAN+rVV10": 7.78, "HSE06-D3(BJ)": 8.29}}]}, "structures": {"about": "Positions in Å of the reacting groups and the atoms that hold them, with the vacuum along +z. The slab is periodic in its plane, so two bonded atoms may be printed a cell apart. The minima and saddles are r²SCAN+rVV10's.", "the path's start": "N134 1.93 8.85 14.41; Si159 2.25 8.94 16.04; Si161 1.07 10.38 17.47; Cl164 1.99 7.07 16.85; Cl165 4.19 9.51 16.52; N166 6.16 6.22 16.64; H167 5.68 7.07 16.35; H168 6.57 6.41 17.55; H169 6.92 6.07 15.99", "saddle 1": "N134 1.91 8.93 14.48; Si159 2.02 9.21 16.13; Si161 0.62 10.61 17.43; Cl164 1.67 7.40 17.06; Cl165 3.80 10.10 16.74; N166 4.81 7.26 16.26; H167 5.53 7.65 15.68; H168 5.06 7.40 17.23; H169 4.76 6.26 16.08", "saddle 2": "N134 1.97 8.82 14.37; Si159 2.05 8.70 16.03; Si161 1.62 10.43 17.53; Cl164 0.57 7.38 16.76; Cl165 4.54 10.08 16.60; N166 3.44 7.46 16.35; H167 4.29 8.05 16.35; H168 3.34 7.03 17.26; H169 3.51 6.72 15.64", "saddle 3": "N134 2.02 8.84 14.38; Si159 2.43 8.83 15.99; Si161 1.58 10.44 17.46; Cl164 1.69 7.10 16.88; Cl165 5.74 10.94 17.10; N166 4.20 8.70 16.27; H167 4.84 9.77 16.63; H168 4.41 8.09 17.05; H169 4.76 8.38 15.47", "the path's end": "N134 2.00 8.85 14.38; Si159 2.43 8.83 16.00; Si161 1.51 10.41 17.46; Cl164 1.68 7.09 16.87; Cl165 5.95 11.09 17.15; N166 4.15 8.82 16.29; H167 5.05 10.17 16.71; H168 4.41 8.33 17.14; H169 4.75 8.47 15.54"}, "notes_on_the_results": {"doubts": ["At saddle 1 none of the step's own bonds is clearly forming or breaking: each is either well beyond a bond's length or little changed by the unstable mode, in which H169 moves most. So it's either a very loose saddle or that of another motion on the way, such as a group's turning. Values that rest on it are this path's, and a better path may lie lower."]}, "run_times": ["search for the lowest product with the learned potential PET-MAD and D3(BJ), 2 runs (167 to 169 atoms): 471 to 724 s each on 16 vCPUs (AMD EPYC, Intel Xeon).", "first guesses at the step's saddles with the learned potential PET-MAD and D3(BJ), 2 runs (167 to 169 atoms): 518 to 1,200 s each on 16 vCPUs (AMD EPYC, Intel Xeon).", "relaxations with a learned potential, and not DFT, 3 runs (165 to 169 atoms): 39 to 63 s each on one shared H100.", "checks of the proposed structures with the learned potential PET-MAD and D3(BJ), 3 runs (167 to 169 atoms): 44 to 977 s each on 8 vCPUs (AMD EPYC, Intel Xeon).", "r²SCAN+rVV10 relaxation in our DFT code, with the learned potential PET-MAD choosing the steps, 15 runs (159 to 169 atoms): 33 to 93 s each on 16 vCPUs (AMD EPYC).", "r²SCAN+rVV10 single point in our DFT code, with a search for lower electronic states, 23 runs (159 to 169 atoms): 45 to 142 s each on 16 vCPUs (AMD EPYC, Intel Xeon).", "r²SCAN+rVV10 relaxation of a molecule in our DFT code, with the learned potential PET-MAD choosing the steps, 3 runs (2 to 8 atoms): 14 to 28 s each on 8 vCPUs (AMD EPYC, Intel Xeon).", "r²SCAN+rVV10 single point of a molecule in our DFT code, with a search for lower electronic states, 3 runs (2 to 8 atoms): 14 to 29 s each on 8 vCPUs (AMD EPYC).", "search for the step's paths with the learned potential PET-MAD and D3(BJ) (169 atoms): 14,438 s on 16 vCPUs (Intel Xeon).", "searches for saddles and their ends with a learned potential, and not DFT, 3 runs (169 atoms): 22 to 483 s each on one shared H100.", "turning groups about their bonds, with no energies: 2 s on 4 vCPUs (AMD EPYC).", "r²SCAN+rVV10 search for saddles and their ends in our DFT code, with the learned potential PET-MAD choosing the steps, 2 runs (169 atoms): 1,217 to 1,922 s each on 16 vCPUs (AMD EPYC).", "rev-vdW-DF2 single point in our DFT code, with a search for lower electronic states, 3 runs (165 to 169 atoms): 48 to 100 s each on 16 vCPUs (AMD EPYC, Intel Xeon).", "RPBE single point in our DFT code, with a search for lower electronic states, 3 runs (165 to 169 atoms): 23 to 36 s each on 16 vCPUs (AMD EPYC, Intel Xeon).", "HSE06-D3(BJ) single point in our DFT code, with a search for lower electronic states, 2 runs (165 to 167 atoms): 13 to 18 s each on one H100.", "ωB97M-V single point in our DFT code, with a search for lower electronic states (167 atoms): 25 s on one H200.", "rev-vdW-DF2 single point of a molecule in our DFT code, with a search for lower electronic states, 2 runs (2 to 4 atoms): 11 to 14 s each on 8 vCPUs (AMD EPYC).", "RPBE single point of a molecule in our DFT code, with a search for lower electronic states, 2 runs (2 to 4 atoms): 7 to 8 s each on 8 vCPUs (AMD EPYC).", "HSE06-D3(BJ) single point of a molecule in our DFT code, with a search for lower electronic states, 2 runs (2 to 4 atoms): 15 to 19 s each on 8 vCPUs (AMD EPYC, Intel Xeon).", "ωB97M-V single point of a molecule in our DFT code, with a search for lower electronic states, 2 runs (2 to 4 atoms): 30 to 38 s each on 8 vCPUs (AMD EPYC).", "ωB97M-V single point in our DFT code, with a search for lower electronic states (165 atoms): 31 s on one H100.", "rev-vdW-DF2 single points on 6 structures in our DFT code, with a search for lower electronic states (169 atoms): 313 s on 16 vCPUs (Intel Xeon).", "RPBE single points on 6 structures in our DFT code, with a search for lower electronic states (169 atoms): 159 s on 16 vCPUs (AMD EPYC).", "HSE06-D3(BJ) single points on 6 structures in our DFT code, with a search for lower electronic states (169 atoms): 2,087 s on 16 vCPUs (Intel Xeon).", "ωB97M-V single points on 6 structures in our DFT code, with a search for lower electronic states (169 atoms): 3,617 s on 16 vCPUs (AMD EPYC).", "r²SCAN+rVV10 force constants by finite differences in our DFT code, 8 runs (165 to 169 atoms): 373 to 1,202 s each on 16 vCPUs (AMD EPYC, AMD EPYC 9755, Intel Xeon).", "r²SCAN+rVV10 force constants by finite differences in our DFT code, 2 runs (2 to 4 atoms): 42 to 47 s each on 8 vCPUs (AMD EPYC, Intel Xeon).", "HSE06-D3(BJ) single point in our DFT code, with a search for lower electronic states (169 atoms): 305 s on 16 vCPUs (Intel Xeon).", "ωB97M-V single point in our DFT code, with a search for lower electronic states (169 atoms): 1,321 s on 16 vCPUs (AMD EPYC 9755).", "single points of a molecule or a capped cluster in HSE06-D3(BJ), ωB97M-V, r²SCAN+rVV10, in a triple-zeta basis, in our DFT code, 10 runs (2 to 14 atoms): 4 to 21 s each on 8 vCPUs (AMD EPYC, AMD EPYC 9755, Intel Xeon).", "CCSD(T) of a molecule or a capped cluster in a triple-zeta basis, with MP2 in a quadruple-zeta one, in our DFT code, 4 runs (2 to 12 atoms): 5 to 59 s each on 8 vCPUs (AMD EPYC, Intel Xeon).", "CCSD(T) of a molecule or a capped cluster in a triple-zeta basis, with MP2 in a quadruple-zeta one, in our DFT code, 6 runs (14 atoms): 34 to 63 s each on 16 vCPUs (AMD EPYC, Intel Xeon)."]}